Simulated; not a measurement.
{"formula": "MnNbMoO6", "space_group": "P4_2nm", "property": "electronic permittivity and Born charges", "method": {"name": "HSE06 perturbation theory, with the ions held, on the structure from r²SCAN+U (U = 1.7 eV on Mn and 2.7 eV on Mo), in its magnetic order", "program": "dft", "known_error": "In our tests of HSE06 on 15 magnetic insulators, beside four in which it gave no value or didn't finish, the electronic permittivity was typically 6% from the measured one, and no crystal's mean error was much over 10%, except in two compounds of Eu, whose values were 20 and 51% too high, but no tested crystal had a moment on a 4d or 5d metal."}, "notes": ["The indices and the reflectance, at normal incidence, hold well below the gap and above the vibrations, and the polarisability is by Clausius and Mossotti's relation. A single permittivity is a mean over directions, and the single index and the reflectance follow from the mean electronic permittivity. The principal indices are listed lowest first, and the birefringence is their spread.", "Tensors have x along a and y in the plane of a and b, and a Born tensor is that of the atom at its site's listed position, with a row for each direction of the field. An element's sites are numbered in the structure's order.", "The structure's stability wasn't tested in HSE06.", "The remaining notes are on the crystal's structure and ground state.", "The gap in r²SCAN+U may be too narrow, but a U on Mo or W can also open a gap in a crystal that is really a metal.", "r²SCAN+U can choose the wrong magnetic order, or give one to a crystal that really has none."], "caution": "Some of these results are doubtful; see the notes after them.", "structure": {"cell": {"a": 4.697, "c": 9.436}, "sites": [["Mn", "2a", 0, 0, 0], ["Nb", "2a", 0, 0, 0.3413], ["Mo", "2a", 0, 0, 0.6666], ["O", "4c", 0.1898, 0.1898, 0.499], ["O", "4c", 0.2081, 0.2081, 0.8225], ["O", "4c", 0.215, 0.215, 0.1787]], "relaxed_in": "r²SCAN+U (U = 1.7 eV on Mn and 2.7 eV on Mo)", "starting_structure": "a calculated one from the Alexandria database"}, "values": {"electronic_permittivity": 6.64, "refractive_index": 2.58, "principal_refractive_indices": [2.487, 2.619, 2.619], "birefringence": 0.133, "reflectance_below_the_gap": 0.194, "electronic_polarisability_Å3_per_formula_unit": 16.2, "electronic_permittivity_tensor": [[6.86, 0, 0], [0, 6.86, 0], [0, 0, 6.18]], "born_charges_e": [{"site": "Mn", "mean": 2.7, "tensor": [[2.76, -0.03, 0], [-0.03, 2.76, 0], [0, 0, 2.59]]}, {"site": "Nb", "mean": 7.84, "tensor": [[7.87, -0.89, 0], [-0.89, 7.87, 0], [0, 0, 7.77]]}, {"site": "Mo", "mean": 7.47, "tensor": [[7.62, -1.7, 0], [-1.7, 7.62, 0], [0, 0, 7.17]]}, {"site": "O1", "mean": -2.71, "tensor": [[-2.04, -0.76, -0.02], [-0.76, -2.04, -0.02], [0, 0, -4.06]]}, {"site": "O2", "mean": -3.08, "tensor": [[-3.46, -2.08, -0.79], [-2.08, -3.46, -0.79], [-1.06, -1.06, -2.33]]}, {"site": "O3", "mean": -3.21, "tensor": [[-3.63, -2.34, 0.97], [-2.34, -3.63, 0.97], [0.76, 0.76, -2.37]]}]}, "ground_state": {"method": "r²SCAN+U", "program": "dft", "energy_above_hull_meV_per_atom": 52, "magnetic_order": "antiferromagnetic"}, "notes_on_the_results": {"notes": ["Where the gap without exact exchange is narrow or closed, as it is here, HSE06's electronic permittivity can be far off."]}, "run_times": {"this_property": ["HSE06 single point (36 atoms, 32 k-points, spin-polarised): 11 min on 16 vCPUs (Intel Xeon).", "HSE06 DFPT permittivity and Born charges with their ground state (36 atoms, 32 k-points, further k-points of its own for the field's response, spin-polarised): 21 min on 32 vCPUs (Intel Xeon).", "Together these used 14 vCPU-hours."]}}